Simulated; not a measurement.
{"formula": "Ga2S3", "space_group": "Cc", "property": "the electronic and static permittivities, Born charges and optical vibrations at Γ", "method": {"name": "the dielectric response, starting from the crystal as relaxed in r²SCAN+rVV10", "program": "our DFT code", "run_in": "r²SCAN+rVV10", "as_run": ["Our DFT code calculated the response to a field by perturbation theory in r²SCAN, and the vibrations at Γ from displacements in r²SCAN+rVV10, for the relaxed crystal."], "by_quantity": ["birefringence: r²SCAN, of the electrons alone, at long wavelengths; in size", "electronic permittivity: r²SCAN", "refractive index: r²SCAN, of the electrons alone, at long wavelengths"], "in_general": "Perturbation theory gives the electronic permittivity and, except in most magnets, the Born charges. Where it can't take the ground state's functional, another stands in. Harmonic vibrations give the ions' part. Against measurements, r²SCAN's electronic permittivity was typically 5% off (HSE06's 2%), at worst 31% high or 66% low, and the top frequency 3%. Across 120 crystals, r²SCAN's static permittivity was typically 4% off below 20, and 21% above. Our DFT code gives the electrons' response and force constants. A repeat uses VASP. Our own scripts take slopes where runs give only forces or Berry phases, impose symmetry and sum rules, find the modes, and apply Gonze and Lee's formulas."}, "notes": ["Our DFT code calculated the response to a field by perturbation theory in r²SCAN, and the vibrations at Γ from displacements in r²SCAN+rVV10, for the relaxed crystal."], "values": {"electronic_permittivity": "5.57 (in r²SCAN)", "static_permittivity": 9.4, "refractive_index": "2.36 (in r²SCAN)", "birefringence": "0.052 (in r²SCAN)", "lowest_optical_vibration_at_Γ_in_cm⁻¹": 73, "highest_vibration_at_Γ_without_the_longitudinal_shift_in_cm⁻¹": 406, "highest_vibration_at_Γ_with_the_longitudinal_shift_in_cm⁻¹": 434}, "structure": {"cell": {"a": 11.124, "b": 6.401, "c": 7.024, "beta": 121.02}, "sites": [["Ga", "4a", 0, 0.0678, 0], ["Ga", "4a", 0.1588, 0.4025, 0.4913], ["S", "4a", 0.0269, 0.4158, 0.108], ["S", "4a", 0.205, 0.0862, 0.634], ["S", "4a", 0.3626, 0.4074, 0.1158]], "relaxed_in": "r²SCAN+rVV10", "starting_structure": "a measured one from the Crystallography Open Database"}, "notes_on_the_results": {"notes": ["Electronic permittivity ε∞, with the ions held: 5.56 along b, and from 5.45 to 5.70 in the plane of a and c, with a mean of 5.57. Well below the gap and above the vibrations, the mean gives a refractive index of 2.360, and the birefringence is 0.052.", "Born charges in e, as means over directions: Ga1 +2.66 (principal values +2.44, +2.52 and +3.01), Ga2 +2.64 (principal values +2.31, +2.59 and +3.01), S1 −1.86 (principal values −2.44, −2.25 and −0.88), S2 −1.61 (principal values −2.48, −1.30 and −1.05), S3 −1.83 (principal values −2.36, −2.27 and −0.86).", "Static permittivity, with the ions free and the cell held: 8.49 along b, and from 7.82 to 11.9 in the plane of a and c, with a mean of 9.40. Of the 3.84 that the ions add to the mean, 0.92 comes from the vibration at 89 cm⁻¹ (kinetic energy 71% S and 29% Ga), 0.68 from that at 307 cm⁻¹ (72% S and 28% Ga) and 0.33 from that at 323 cm⁻¹ (80% S and 20% Ga). The lowest vibration that adds 0.1 or more is at 73 cm⁻¹ (60% Ga and 40% S), and adds 0.16. The polar vibrations' mean frequency, weighted by what each adds and taken over inverse squares, is 137 cm⁻¹.", "Optical vibrations at Γ, without the longitudinal shift, run from 73 to 406 cm⁻¹, and number 27. The lowest one's kinetic energy is 60% Ga and 40% S, and the highest one's 79% S and 21% Ga. With the field that a long polar wave brings, the highest frequency in any direction is 434 cm⁻¹, and that vibration's kinetic energy is 72% S and 28% Ga."]}, "run_times": {"this_calculation": ["Our DFT code, r²SCAN+rVV10 finite-difference Γ-point phonons with their ground state (10 atoms, 72 k-points): 52 s on 16 vCPUs (AMD EPYC).", "Our DFT code, r²SCAN DFPT permittivity and Born charges with their ground state (10 atoms, 72 k-points, further k-points of its own for the field's response): 18 s on 16 vCPUs (AMD EPYC).", "Together these used 19 vCPU-minutes."]}}